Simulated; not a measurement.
{"material": "CuPd(110) on MgCO₃(10−14) (calcite structure)", "family": "metal films on oxides and halides", "design": {"metal": "CuPd(110)", "substrate": "MgCO3(10-14)"}, "interface": "CuPd(110) on MgCO₃(10−14) (calcite structure)", "metal_structure": "caesium chloride", "model": "A clean film on a clean face, at 0 K. It is strained to a common cell with at least six of its atoms to a layer, and never to a smaller one or a multiple of that, even where the two lattices match, so it usually meets the face at many different sites. The work of adhesion is the work to part them, or twice the metal's surface energy if that is less. The contact angle follows from it by the Young–Dupré equation.", "method": "r²SCAN+rVV10 with PAW at 450 eV, in the DFT code. The learned potential PET-MAD searched for the face's reconstruction and the film's placing, and DFT relaxed the lowest that it found, with the ceramic's lower half held and the film's outer layers rigid. There is no dipole correction. Each material's crystal and surface energy, and an insulator's band edges, were calculated once beforehand, and aren't among this design's timed runs.", "check_against_measurements": {"summary": "The work of adhesion was compared with published wetting, mostly read at second hand (Harding 1970, Ogino 1973, Li 1992, Gladkikh 2015, and others). Nearly all is of liquid drops, whose works were divided by 0.78, the median ratio of the liquids' measured tensions to the calculated surface energies. On 46 pairs, changes were 0.73 J/m² off, against 0.84 for predicting none, but changes of substrate alone were no better than predicting none, and Fe, Co and Ni on silica came out about 1 J/m² too low. So the least change is supported only for a change of metal. A single contact angle, fitted to all pairs, does better, at 0.60. Pairs that reacted in the laboratory were left out, though some are allowed here, such as Ti on MgO. The angle was not scored, and the height and the barrier are unchecked. Three pairs that were found later, on Y₂O₃ and BaTiO₃, were missed by 0.4 to 0.6 J/m², and leave those figures nearly as they are. Only 16 of the listed crystals were compared, so the rest are unchecked, as are films of Sb, Bi and compounds.", "properties": {"work of adhesion": {"bar": "missed, with an error in a change of 0.73 J/m² where at most 0.45 was allowed, and 73% of signs right where 80% were needed", "least_change_taken_as_resolved": "0.8 J/m²"}}, "failed": {"a work of adhesion's change between two substrates": "an error in a change of 0.68 J/m², against a bar of 0.45 and 0.60 for predicting no change"}}, "warnings": ["The film is perfectly ordered, and none of its elements is let gather at a face. Its contact angle is only formal."], "work_of_adhesion_J_per_m2": 0.6, "work_to_part_J_per_m2": 0.6, "work_to_part_before_sides_relax_J_per_m2": 0.65, "work_to_part_by_PET_MAD_J_per_m2": 0.35, "given_back_as_sides_relax_J_per_m2": {"film": 0.01, "ceramic": 0.04}, "contact_angle_degrees": 134, "metal_surface_energy_J_per_m2": 1.95, "ceramic_surface_energy_mean_of_both_faces_J_per_m2": 0.78, "first_layer_above_highest_ceramic_atom_angstrom": 2.26, "first_layer_to_nearest_ceramic_atom": {"Cu–O": {"least_angstrom": 2.22, "mean_angstrom": 2.85, "film_atoms": 8, "film_atoms_near_the_least": 2, "near_means_within_angstrom": 0.35}, "Cu–Mg": {"least_angstrom": 3.27, "mean_angstrom": 3.37, "film_atoms": 8, "film_atoms_near_the_least": 8, "near_means_within_angstrom": 0.35}, "Cu–C": {"least_angstrom": 3.15, "mean_angstrom": 3.35, "film_atoms": 8, "film_atoms_near_the_least": 6, "near_means_within_angstrom": 0.35}, "Pd–O": {"least_angstrom": 2.42, "mean_angstrom": 2.74, "film_atoms": 8, "film_atoms_near_the_least": 4, "near_means_within_angstrom": 0.35}, "Pd–Mg": {"least_angstrom": 3.25, "mean_angstrom": 3.43, "film_atoms": 8, "film_atoms_near_the_least": 6, "near_means_within_angstrom": 0.35}, "Pd–C": {"least_angstrom": 3.13, "mean_angstrom": 3.37, "film_atoms": 8, "film_atoms_near_the_least": 5, "near_means_within_angstrom": 0.35}}, "in_the_top_angstrom_of_a_cell_of_the_bare_face": "4 O, 2 C and 2 Mg", "area_angstrom2": 101.0, "film_principal_strains": [0.0631, -0.0449], "angle_as_laid_between_film_shortest_in_plane_bond_and_face_shortest_repeat_degrees": 21.5, "k_mesh": [3, 2, 1], "electron_barrier_with_HSE06_edges_eV": 2.98, "ceramic_HSE06_gap_on_its_mesh_eV": 7.18, "barrier_range_over_the_middle_atoms_eV": 0.09, "barrier_definition": "The bulk's HSE06 conduction edge, lined up on the electrostatic potential at the slab's middle atoms, less the slab's r²SCAN+rVV10 Fermi level. The range is the span of those atoms' line-ups. That span is between single sites of a thin, relaxed slab, and isn't the mean's error. In 173 test designs the innermost atoms alone moved the mean by at most about 0.25 eV.", "bulk_HSE06_and_r2SCAN_edges_seconds_on_16_CPUs": 46, "crystals": ["MgCO₃ is indexed in R-3c, with a = 4.626 Å, c = 14.847 Å, as DFT relaxed it. It started from the Crystallography Open Database's entry 9000971, which PET-MAD relaxed first.", "CuPd is indexed in Pm-3m, with a = 2.966 Å, as DFT relaxed it. It started from the Crystallography Open Database's entry 9008813, which PET-MAD relaxed first."], "structure_relaxed_by_PET_MAD": {"cell_angstrom": [[-8.627, 0.0, 0.0], [-1.186, -11.713, 0.0], [0.0, 0.0, 29.213]], "elements": ["O", "O", "O", "O", "O", "O", "Mg", "Mg", "Mg", "C", "C", "C", "Mg", "Mg", "Mg", "O", "O", "O", "C", "C", "C", "O", "O", "O", "O", "O", "O", "O", "O", "O", "O", "O", "O", "O", "O", "O", "Mg", "Mg", "Mg", "C", "C", "C", "Mg", "Mg", "Mg", "C", "C", "C", "O", "O", "O", "O", "O", "O", "O", "O", "O", "O", "O", "O", "O", "O", "O", "O", "O", "O", "Mg", "Mg", "Mg", "C", "C", "C", "Mg", "Mg", "Mg", "C", "C", "C", "O", "O", "O", "O", "O", "O", "O", "O", "O", "O", "O", "O", "O", "O", "O", "O", "O", "O", "Mg", "Mg", "Mg", "C", "C", "C", "Mg", "Mg", "Mg", "C", "C", "C", "O", "O", "O", "O", "O", "O", "O", "O", "O", "O", "O", "O", "Pd", "Pd", "Pd", "Pd", "Pd", "Pd", "Pd", "Pd", "Cu", "Cu", "Cu", "Cu", "Cu", "Cu", "Cu", "Cu", "Pd", "Pd", "Pd", "Pd", "Pd", "Pd", "Pd", "Pd", "Cu", "Cu", "Cu", "Cu", "Cu", "Cu", "Cu", "Cu", "Pd", "Pd", "Pd", "Pd", "Pd", "Pd", "Pd", "Pd", "Cu", "Cu", "Cu", "Cu", "Cu", "Cu", "Cu", "Cu", "Pd", "Pd", "Pd", "Pd", "Pd", "Pd", "Pd", "Pd", "Cu", "Cu", "Cu", "Cu", "Cu", "Cu", "Cu", "Cu"], "positions_angstrom": [[-8.747, -7.448, 5.5], [-6.266, -11.353, 5.5], [-2.6, -3.544, 5.5], [-4.908, -6.702, 5.5], [-2.427, -10.607, 5.5], [-7.388, -2.798, 5.5], [-7.927, -10.555, 6.334], [-4.261, -2.746, 6.334], [-1.781, -6.651, 6.334], [-7.691, -7.577, 6.169], [-5.211, -11.482, 6.169], [-1.545, -3.673, 6.169], [-4.891, -8.545, 6.333], [-1.225, -0.736, 6.333], [-7.371, -4.64, 6.333], [-2.785, -8.493, 6.12], [-7.746, -0.684, 6.12], [-5.265, -4.589, 6.12], [-2.095, -9.597, 6.169], [-7.056, -1.788, 6.169], [-4.575, -5.692, 6.169], [-6.986, -8.671, 6.12], [-3.32, -0.862, 6.12], [-0.839, -4.767, 6.12], [-1.046, -9.633, 6.952], [-6.007, -1.824, 6.952], [-3.526, -5.728, 6.952], [-7.278, -6.612, 6.953], [-4.797, -10.517, 6.953], [-1.131, -2.708, 6.953], [-4.968, -7.862, 8.246], [-1.302, -0.053, 8.246], [-7.448, -3.957, 8.246], [-1.194, -7.012, 8.247], [-7.341, -10.917, 8.247], [-3.675, -3.108, 8.247], [-6.711, -6.986, 8.938], [-4.231, -10.891, 8.938], [-0.565, -3.082, 8.938], [-3.918, -7.964, 8.981], [-0.252, -0.156, 8.981], [-6.398, -4.06, 8.981], [-1.143, -8.962, 8.938], [-6.103, -1.153, 8.938], [-3.623, -5.058, 8.938], [-6.987, -9.923, 8.982], [-3.321, -2.114, 8.982], [-0.841, -6.018, 8.982], [-7.676, -8.84, 8.958], [-4.01, -1.031, 8.958], [-1.53, -4.935, 8.958], [-5.711, -5.144, 8.958], [-3.231, -9.048, 8.958], [-8.191, -1.239, 8.958], [-8.429, -6.115, 9.723], [-5.948, -10.02, 9.723], [-2.282, -2.211, 9.723], [-9.71, -10.888, 9.723], [-6.044, -3.079, 9.723], [-3.564, -6.983, 9.723], [-6.096, -7.36, 10.954], [-3.617, -11.263, 10.945], [-8.572, -3.463, 10.948], [-1.221, -8.247, 10.956], [-6.182, -0.435, 10.943], [-3.703, -4.353, 10.948], [-9.111, -11.269, 11.673], [-5.438, -3.46, 11.679], [-2.963, -7.37, 11.677], [-8.819, -8.342, 11.707], [-5.155, -0.531, 11.696], [-2.672, -4.443, 11.698], [-6.039, -9.313, 11.678], [-2.37, -1.503, 11.669], [-8.516, -5.41, 11.681], [-5.744, -6.395, 11.712], [-3.268, -10.296, 11.703], [-8.221, -2.487, 11.695], [-6.431, -5.31, 11.756], [-3.958, -9.212, 11.743], [-0.283, -1.404, 11.724], [-8.128, -9.424, 11.738], [-4.466, -1.615, 11.732], [-1.986, -5.53, 11.746], [-4.697, -6.507, 12.457], [-2.222, -10.404, 12.448], [-7.172, -2.589, 12.439], [-8.475, -7.35, 12.457], [-5.996, -11.252, 12.445], [-2.318, -3.446, 12.43], [-2.408, -7.74, 13.734], [-8.558, -11.635, 13.706], [-4.858, -3.829, 13.719], [-6.132, -8.637, 13.735], [-2.474, -0.848, 13.686], [-8.602, -4.757, 13.732], [-7.852, -7.703, 14.37], [-5.374, -11.617, 14.349], [-1.687, -3.808, 14.332], [-5.105, -8.681, 14.51], [-1.438, -0.882, 14.455], [-7.559, -4.765, 14.496], [-2.281, -9.702, 14.364], [-7.222, -1.857, 14.344], [-4.754, -5.783, 14.357], [-8.142, -10.681, 14.47], [-4.438, -2.875, 14.484], [-1.992, -6.803, 14.511], [-8.824, -9.586, 14.549], [-5.125, -1.782, 14.578], [-2.662, -5.699, 14.606], [-6.868, -5.855, 14.619], [-4.4, -9.758, 14.586], [-0.72, -1.952, 14.53], [-0.921, -6.96, 15.19], [-7.076, -10.826, 15.151], [-3.353, -3.015, 15.13], [-4.783, -7.647, 15.196], [-2.323, -11.569, 15.149], [-7.219, -3.712, 15.116], [-2.085, -0.102, 17.367], [-6.53, -0.176, 17.407], [-2.522, -3.062, 17.424], [-6.736, -3.08, 17.371], [-2.729, -5.93, 17.425], [-7.118, -6.019, 17.45], [-3.078, -8.948, 17.468], [-7.32, -8.906, 17.409], [-4.405, -1.458, 17.432], [-0.144, -1.662, 17.444], [-4.788, -4.59, 17.452], [-0.434, -4.44, 17.451], [-5.012, -7.38, 17.312], [-0.771, -7.493, 17.332], [-5.34, -10.448, 17.48], [-0.976, -10.284, 17.441], [-4.559, -0.1, 19.564], [-0.173, -0.083, 19.504], [-4.806, -3.011, 19.496], [-0.557, -3.026, 19.548], [-5.148, -5.979, 19.524], [-0.779, -5.96, 19.49], [-5.37, -8.85, 19.485], [-1.111, -8.854, 19.52], [-2.523, -1.509, 19.467], [-6.861, -1.618, 19.468], [-2.83, -4.513, 19.518], [-7.142, -4.466, 19.492], [-3.11, -7.379, 19.491], [-7.443, -7.465, 19.505], [-3.436, -10.408, 19.511], [-7.736, -10.331, 19.485], [-2.317, -0.106, 21.616], [-6.63, -0.106, 21.616], [-2.613, -3.034, 21.616], [-6.927, -3.034, 21.616], [-2.91, -5.962, 21.616], [-7.223, -5.962, 21.616], [-3.206, -8.891, 21.616], [-7.52, -8.891, 21.616], [-4.622, -1.57, 21.616], [-0.308, -1.57, 21.616], [-4.918, -4.498, 21.616], [-0.605, -4.498, 21.616], [-5.215, -7.427, 21.616], [-0.901, -7.427, 21.616], [-5.511, -10.355, 21.616], [-1.198, -10.355, 21.616], [-4.474, -0.106, 23.713], [-0.16, -0.106, 23.713], [-4.77, -3.034, 23.713], [-0.457, -3.034, 23.713], [-5.066, -5.962, 23.713], [-0.753, -5.962, 23.713], [-5.363, -8.891, 23.713], [-1.05, -8.891, 23.713], [-2.465, -1.57, 23.713], [-6.778, -1.57, 23.713], [-2.762, -4.498, 23.713], [-7.075, -4.498, 23.713], [-3.058, -7.427, 23.713], [-7.371, -7.427, 23.713], [-3.354, -10.355, 23.713], [-7.668, -10.355, 23.713]]}, "structure_relaxed_by_DFT": {"cell_angstrom": [[-8.627, 0.0, 0.0], [-1.186, -11.713, 0.0], [0.0, 0.0, 29.213]], "elements": ["O", "O", "O", "O", "O", "O", "Mg", "Mg", "Mg", "C", "C", "C", "Mg", "Mg", "Mg", "O", "O", "O", "C", "C", "C", "O", "O", "O", "O", "O", "O", "O", "O", "O", "O", "O", "O", "O", "O", "O", "Mg", "Mg", "Mg", "C", "C", "C", "Mg", "Mg", "Mg", "C", "C", "C", "O", "O", "O", "O", "O", "O", "O", "O", "O", "O", "O", "O", "O", "O", "O", "O", "O", "O", "Mg", "Mg", "Mg", "C", "C", "C", "Mg", "Mg", "Mg", "C", "C", "C", "O", "O", "O", "O", "O", "O", "O", "O", "O", "O", "O", "O", "O", "O", "O", "O", "O", "O", "Mg", "Mg", "Mg", "C", "C", "C", "Mg", "Mg", "Mg", "C", "C", "C", "O", "O", "O", "O", "O", "O", "O", "O", "O", "O", "O", "O", "Pd", "Pd", "Pd", "Pd", "Pd", "Pd", "Pd", "Pd", "Cu", "Cu", "Cu", "Cu", "Cu", "Cu", "Cu", "Cu", "Pd", "Pd", "Pd", "Pd", "Pd", "Pd", "Pd", "Pd", "Cu", "Cu", "Cu", "Cu", "Cu", "Cu", "Cu", "Cu", "Pd", "Pd", "Pd", "Pd", "Pd", "Pd", "Pd", "Pd", "Cu", "Cu", "Cu", "Cu", "Cu", "Cu", "Cu", "Cu", "Pd", "Pd", "Pd", "Pd", "Pd", "Pd", "Pd", "Pd", "Cu", "Cu", "Cu", "Cu", "Cu", "Cu", "Cu", "Cu"], "positions_angstrom": [[-8.747, -7.448, 5.5], [-6.266, -11.353, 5.5], [-2.6, -3.544, 5.5], [-4.908, -6.702, 5.5], [-2.427, -10.607, 5.5], [-7.388, -2.798, 5.5], [-7.927, -10.555, 6.334], [-4.261, -2.746, 6.334], [-1.781, -6.651, 6.334], [-7.691, -7.577, 6.169], [-5.211, -11.482, 6.169], [-1.545, -3.673, 6.169], [-4.891, -8.545, 6.333], [-1.225, -0.736, 6.333], [-7.371, -4.64, 6.333], [-2.785, -8.493, 6.12], [-7.746, -0.684, 6.12], [-5.265, -4.589, 6.12], [-2.095, -9.597, 6.169], [-7.056, -1.788, 6.169], [-4.575, -5.692, 6.169], [-6.986, -8.671, 6.12], [-3.32, -0.862, 6.12], [-0.839, -4.767, 6.12], [-1.046, -9.633, 6.952], [-6.007, -1.824, 6.952], [-3.526, -5.728, 6.952], [-7.278, -6.612, 6.953], [-4.797, -10.517, 6.953], [-1.131, -2.708, 6.953], [-4.968, -7.862, 8.246], [-1.302, -0.053, 8.246], [-7.448, -3.957, 8.246], [-1.194, -7.012, 8.247], [-7.341, -10.917, 8.247], [-3.675, -3.108, 8.247], [-6.711, -6.986, 8.938], [-4.231, -10.891, 8.938], [-0.565, -3.082, 8.938], [-3.918, -7.964, 8.981], [-0.252, -0.156, 8.981], [-6.398, -4.06, 8.981], [-1.143, -8.962, 8.938], [-6.103, -1.153, 8.938], [-3.623, -5.058, 8.938], [-6.987, -9.923, 8.982], [-3.321, -2.114, 8.982], [-0.841, -6.018, 8.982], [-7.676, -8.84, 8.958], [-4.01, -1.031, 8.958], [-1.53, -4.935, 8.958], [-5.711, -5.144, 8.958], [-3.231, -9.048, 8.958], [-8.191, -1.239, 8.958], [-8.429, -6.115, 9.723], [-5.948, -10.02, 9.723], [-2.282, -2.211, 9.723], [-9.71, -10.888, 9.723], [-6.044, -3.079, 9.723], [-3.564, -6.983, 9.723], [-6.094, -7.363, 10.93], [-3.615, -11.266, 10.922], [-8.575, -3.465, 10.921], [-1.224, -8.244, 10.929], [-6.182, -0.43, 10.921], [-3.703, -4.346, 10.923], [-9.112, -11.27, 11.69], [-5.438, -3.465, 11.697], [-2.965, -7.372, 11.699], [-8.818, -8.343, 11.684], [-5.152, -0.532, 11.678], [-2.67, -4.444, 11.678], [-6.042, -9.311, 11.699], [-2.375, -1.502, 11.69], [-8.522, -5.409, 11.697], [-5.746, -6.389, 11.69], [-3.269, -10.293, 11.682], [-8.224, -2.484, 11.669], [-6.436, -5.305, 11.708], [-3.962, -9.209, 11.702], [-0.288, -1.4, 11.681], [-8.127, -9.427, 11.696], [-4.465, -1.619, 11.693], [-1.986, -5.532, 11.702], [-4.708, -6.496, 12.44], [-2.231, -10.396, 12.43], [-7.182, -2.584, 12.414], [-8.472, -7.359, 12.435], [-5.99, -11.262, 12.428], [-2.318, -3.457, 12.418], [-2.404, -7.754, 13.698], [-8.549, -11.648, 13.666], [-4.859, -3.843, 13.686], [-6.142, -8.626, 13.696], [-2.48, -0.83, 13.655], [-8.617, -4.743, 13.688], [-7.854, -7.721, 14.391], [-5.376, -11.627, 14.377], [-1.692, -3.822, 14.361], [-5.1, -8.678, 14.463], [-1.43, -0.878, 14.415], [-7.56, -4.765, 14.442], [-2.3, -9.694, 14.391], [-7.245, -1.855, 14.354], [-4.771, -5.778, 14.387], [-8.143, -10.677, 14.425], [-4.443, -2.867, 14.434], [-1.989, -6.793, 14.459], [-8.836, -9.587, 14.475], [-5.141, -1.777, 14.497], [-2.674, -5.694, 14.519], [-6.874, -5.862, 14.53], [-4.406, -9.765, 14.517], [-0.722, -1.96, 14.459], [-0.921, -6.93, 15.134], [-7.08, -10.806, 15.104], [-3.361, -2.984, 15.08], [-4.77, -7.657, 15.151], [-2.292, -11.577, 15.106], [-7.211, -3.722, 15.066], [-2.14, -0.097, 17.362], [-6.584, -0.166, 17.405], [-2.575, -3.069, 17.401], [-6.773, -3.075, 17.358], [-2.772, -5.932, 17.428], [-7.167, -6.01, 17.444], [-3.128, -8.938, 17.449], [-7.359, -8.895, 17.405], [-4.468, -1.463, 17.43], [-0.21, -1.677, 17.43], [-4.85, -4.614, 17.446], [-0.483, -4.435, 17.45], [-5.064, -7.374, 17.329], [-0.833, -7.514, 17.335], [-5.408, -10.453, 17.469], [-1.029, -10.267, 17.44], [-4.5, -0.11, 19.548], [-0.129, -0.107, 19.469], [-4.755, -3.034, 19.466], [-0.488, -3.032, 19.536], [-5.089, -5.994, 19.512], [-0.733, -5.982, 19.463], [-5.324, -8.872, 19.46], [-1.052, -8.863, 19.505], [-2.468, -1.538, 19.45], [-6.791, -1.619, 19.457], [-2.75, -4.504, 19.502], [-7.075, -4.478, 19.478], [-3.051, -7.401, 19.479], [-7.371, -7.46, 19.494], [-3.363, -10.404, 19.496], [-7.679, -10.349, 19.473], [-2.326, -0.109, 21.58], [-6.639, -0.109, 21.58], [-2.622, -3.037, 21.58], [-6.936, -3.037, 21.58], [-2.919, -5.965, 21.58], [-7.232, -5.965, 21.58], [-3.215, -8.894, 21.58], [-7.529, -8.894, 21.58], [-4.631, -1.573, 21.58], [-0.318, -1.573, 21.58], [-4.927, -4.501, 21.58], [-0.614, -4.501, 21.58], [-5.224, -7.43, 21.58], [-0.91, -7.43, 21.58], [-5.52, -10.358, 21.58], [-1.207, -10.358, 21.58], [-4.483, -0.109, 23.678], [-0.169, -0.109, 23.678], [-4.779, -3.037, 23.678], [-0.466, -3.037, 23.678], [-5.076, -5.965, 23.678], [-0.762, -5.965, 23.678], [-5.372, -8.894, 23.678], [-1.059, -8.894, 23.678], [-2.474, -1.573, 23.678], [-6.788, -1.573, 23.678], [-2.771, -4.501, 23.678], [-7.084, -4.501, 23.678], [-3.067, -7.43, 23.678], [-7.38, -7.43, 23.678], [-3.364, -10.358, 23.678], [-7.677, -10.358, 23.678]]}, "run_times": ["search of a film's placings with PET-MAD (184 atoms): 139 s on 16 vCPUs (Intel Xeon).", "r²SCAN+rVV10 relaxation of a slab, 5 runs (64 to 184 atoms): 53 to 346 s each on 16 vCPUs (AMD EPYC, Intel Xeon).", "r²SCAN+rVV10 levels of a slab (184 atoms): 99 s on 16 vCPUs (AMD EPYC)."]}